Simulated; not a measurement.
{"material": "amorphous Zr₉₃Al₇ oxide", "family": "amorphous high-κ oxides", "design": {"base": "Zr", "second": "Al", "second_percent": 7, "third": null, "third_percent": 0, "fourth": null, "fourth_percent": 0, "nitrogen": 0}, "nominal_atomic_percent": {"Al": 2.36, "O": 66.27, "Zr": 31.37}, "method": "One cell of this glass, which learned potentials quenched from the melt and DFT then relaxed. One cell's values scatter about the glass's. Springs kept the hot anions from pairing. So fast a quench leaves more disorder than a real glass has, and the composition may really crystallise or unmix. VASP then calculated the cells in r²SCAN+rVV10 at one k-point, without spin. A cell counts as relaxed if no force is over 0.15 eV/Å. A learned potential proposes how the ions follow a strain or a field, and directions in which it slides are pinned. That can leave one cell's modulus a fifth too high. The moduli are Voigt's averages, an upper bound. Neighbours are counted within 1.32 times the cation's usual distance to its three nearest anions, and their means are over the cations. The mean bond length averages each kind of bond's median. The formation energy is from the elements' crystals and molecules, whose runs had their own cutoff and k-meshes, with no correction. The electrons' responses are plain r²SCAN's. The spectrum is of independent electrons on a finer mesh, with the empty bands raised by HSE06's shift. Tauc's line is fitted where α is 30,000 to 200,000 per cm, and no gap is given where it ends well below the cells' lowest transitions. The index is at 633 nm, from ε∞ in a finite field, with that spectrum's dispersion.", "check_against_measurements": {"summary": "Against measurements on dense films and bulk glasses of oxides and oxynitrides, this method's mean error, and its root-mean-square error in a change, were: density 1% low and 5% (45 cases); Young's modulus 18% low and 21% (29 cases); index 1% high and 3% (34 cases); dielectric constant κ 3% low and 37% (76 cases); Tauc gap 13% low and 23% (31 cases, and 1 with no value). Over amorphous materials of all sorts, they were 1% high and 2% for 50 bond lengths, and 1% high and 13% for 53 coordination numbers. No formation energy or thermal conductivity was compared.", "properties": {"density": {"bar": "met", "least_change_taken_as_resolved": "12%"}, "Young's modulus": {"bar": "missed, with an error in a change of 21% (23% among films), against a bar of 11% and 64% for predicting no change", "least_change_taken_as_resolved": "26%"}, "refractive index": {"bar": "missed, with an error in a change of 4.1% among films, against a bar of 3.5% and 19% for predicting no change", "least_change_taken_as_resolved": "7%"}, "dielectric constant κ": {"bar": "missed, with an error in a change of 37% (45% among films), against a bar of 15% and 90% for predicting no change", "least_change_taken_as_resolved": "57%"}, "Tauc gap": {"bar": "missed, with an error in a change of 23%, against a bar of 9% and 39% for predicting no change", "least_change_taken_as_resolved": "26%"}, "mean bond length": {"bar": "missed, with an error in a change of 2.7% among films, against a bar of 2% and 22% for predicting no change", "least_change_taken_as_resolved": "4%"}, "mean coordination number": {"bar": "missed, with an error in a change of 13% (15% among films), against a bar of 10% and 69% for predicting no change", "least_change_taken_as_resolved": "17%"}}}, "known_limit": "In the comparison with measurements, five of nine films with much La or Zr had a calculated κ of 1.6 to 1.8 times the measured one, though two of LaLuO₃ had a third too little. So a rise in κ that comes from adding either may not be real.", "atoms_in_the_cell": {"Al": 4, "O": 66, "Zr": 30}, "density_g_per_cm3": 5.088, "youngs_modulus_gpa": 121.125, "mean_coordination": 6.088, "mean_bond_length_angstrom": 2.098, "formation_energy_ev_per_atom": -3.586, "static_dielectric_constant": 18.852, "refractive_index": 2.117, "tauc_gap_ev": 5.011, "bulk_modulus_gpa": 105.102, "shear_modulus_gpa": 46.304, "electronic_dielectric_constant": 4.332, "hse06_gap_between_levels_at_gamma_ev": 4.74, "failures": [], "structure_from_the_learned_potential": {"cubic_cell_side_angstrom": 10.835, "positions_angstrom": {"Al": [[1.754, 9.639, 7.174], [4.543, 0.381, 6.47], [7.968, 1.471, 4.002], [4.065, 7.411, 6.633]], "O": [[5.862, 10.199, 6.937], [1.952, 9.535, 8.866], [7.844, 0.239, 5.264], [2.478, 8.164, 6.608], [3.326, 9.818, 3.714], [5.06, 7.193, 7.99], [10.452, 7.054, 7.214], [8.75, 6.144, 4.133], [9.656, 3.933, 6.693], [2.012, 9.195, 0.926], [9.208, 3.534, 9.389], [7.418, 4.113, 1.178], [1.039, 2.216, 4.174], [4.701, 0.889, 4.804], [8.6, 10.724, 8.065], [3.284, 1.326, 2.629], [7.849, 8.074, 7.091], [5.121, 0.776, 0.952], [7.597, 8.729, 9.538], [0.421, 0.41, 1.357], [8.092, 9.391, 1.398], [4.77, 1.548, 7.728], [10.416, 8.216, 2.244], [0.617, 4.922, 4.834], [3.815, 5.77, 0.836], [0.941, 10.338, 4.245], [9.531, 0.845, 3.381], [5.199, 7.942, 5.41], [3.147, 3.69, 9.977], [9.353, 6.921, 9.462], [7.604, 2.218, 7.654], [2.806, 1.185, 9.971], [4.839, 5.424, 3.917], [2.786, 0.066, 6.475], [10.329, 9.216, 10.32], [4.88, 9.096, 1.626], [6.556, 6.774, 2.231], [10.457, 0.825, 9.746], [6.468, 5.206, 9.772], [6.492, 9.004, 3.605], [1.062, 4.898, 7.455], [7.808, 5.395, 7.628], [9.09, 2.093, 1.052], [2.857, 2.849, 5.886], [10.259, 1.472, 6.184], [1.09, 6.131, 1.698], [5.257, 10.217, 9.547], [3.286, 5.924, 6.049], [10.289, 4.03, 2.346], [4.424, 4.109, 7.691], [1.71, 3.129, 1.284], [5.055, 3.44, 1.222], [6.125, 2.421, 9.745], [7.53, 0.456, 10.56], [5.52, 7.461, 10.624], [6.276, 4.114, 5.99], [0.069, 5.138, 10.317], [8.248, 3.136, 4.356], [10.835, 9.673, 6.885], [8.91, 8.834, 4.577], [6.758, 1.198, 2.771], [0.936, 7.384, 4.304], [3.167, 7.501, 2.567], [1.056, 2.35, 7.921], [9.222, 6.242, 1.357], [1.905, 6.955, 10.271]], "Zr": [[10.01, 5.264, 8.329], [9.411, 8.75, 8.269], [4.984, 10.824, 2.841], [3.061, 2.607, 8.273], [1.374, 10.627, 10.307], [9.299, 4.202, 0.566], [10.714, 7.291, 0.272], [6.798, 7.027, 8.755], [4.332, 4.315, 5.551], [9.362, 10.829, 0.585], [6.292, 9.438, 0.131], [6.757, 2.15, 0.869], [3.497, 7.771, 0.48], [6.395, 3.794, 8.194], [2.561, 0.844, 4.491], [5.823, 5.395, 0.834], [9.6, 1.775, 8.129], [0.686, 3.196, 6.037], [6.57, 0.574, 8.592], [7.014, 9.2, 5.604], [1.233, 6.503, 6.147], [1.615, 8.802, 2.991], [2.004, 4.964, 0.214], [4.978, 7.389, 3.453], [10.654, 5.916, 3.22], [0.099, 2.113, 2.418], [8.158, 4.672, 5.481], [3.527, 2.213, 0.767], [9.947, 10.537, 5.15], [8.296, 7.935, 2.797]]}}, "structure_relaxed_by_dft": {"cubic_cell_side_angstrom": 10.838, "positions_angstrom": {"Al": [[1.768, 9.636, 7.188], [4.544, 0.382, 6.475], [7.979, 1.47, 4.012], [4.072, 7.397, 6.637]], "O": [[5.866, 10.208, 6.943], [1.968, 9.53, 8.881], [7.851, 0.238, 5.268], [2.488, 8.159, 6.624], [3.339, 9.803, 3.718], [5.087, 7.146, 7.972], [10.465, 7.059, 7.233], [8.752, 6.148, 4.136], [9.66, 3.9, 6.728], [2.003, 9.205, 0.918], [9.207, 3.537, 9.407], [7.414, 4.114, 1.186], [1.049, 2.222, 4.163], [4.706, 0.879, 4.807], [8.611, 10.729, 8.043], [3.282, 1.311, 2.625], [7.859, 8.076, 7.091], [5.129, 0.773, 0.957], [7.602, 8.754, 9.528], [0.41, 0.396, 1.354], [8.093, 9.397, 1.396], [4.771, 1.549, 7.731], [10.411, 8.199, 2.254], [0.562, 4.924, 4.858], [3.813, 5.785, 0.817], [0.942, 10.344, 4.23], [9.541, 0.849, 3.389], [5.191, 7.954, 5.41], [3.153, 3.692, 9.983], [9.324, 6.922, 9.471], [7.6, 2.22, 7.668], [2.801, 1.193, 9.967], [4.827, 5.458, 3.922], [2.791, 0.061, 6.478], [10.329, 9.219, 10.314], [4.882, 9.097, 1.631], [6.55, 6.789, 2.238], [10.458, 0.83, 9.744], [6.479, 5.2, 9.782], [6.489, 9.033, 3.606], [1.069, 4.894, 7.461], [7.831, 5.389, 7.635], [9.091, 2.095, 1.05], [2.855, 2.844, 5.886], [10.266, 1.467, 6.17], [1.081, 6.131, 1.695], [5.249, 10.222, 9.558], [3.285, 5.918, 6.052], [10.293, 4.031, 2.35], [4.423, 4.107, 7.686], [1.718, 3.126, 1.284], [5.053, 3.449, 1.232], [6.105, 2.428, 9.758], [7.528, 0.464, 10.557], [5.531, 7.467, 10.617], [6.288, 4.127, 5.991], [0.068, 5.148, 10.317], [8.274, 3.135, 4.365], [0.018, 9.679, 6.889], [8.904, 8.834, 4.579], [6.76, 1.217, 2.784], [0.963, 7.37, 4.298], [3.153, 7.508, 2.533], [1.048, 2.346, 7.923], [9.218, 6.24, 1.359], [1.893, 6.964, 10.271]], "Zr": [[10.014, 5.267, 8.334], [9.418, 8.761, 8.274], [4.993, 10.825, 2.848], [3.053, 2.608, 8.275], [1.366, 10.638, 10.308], [9.29, 4.207, 0.568], [10.71, 7.288, 0.268], [6.823, 7.025, 8.76], [4.34, 4.312, 5.543], [9.359, 10.832, 0.58], [6.3, 9.441, 0.131], [6.758, 2.15, 0.877], [3.495, 7.786, 0.455], [6.391, 3.799, 8.207], [2.562, 0.838, 4.484], [5.828, 5.403, 0.842], [9.606, 1.787, 8.122], [0.685, 3.185, 6.027], [6.57, 0.577, 8.598], [7.008, 9.2, 5.612], [1.242, 6.501, 6.157], [1.608, 8.801, 2.98], [2.006, 4.966, 0.215], [4.96, 7.429, 3.445], [10.651, 5.915, 3.222], [0.102, 2.119, 2.41], [8.176, 4.674, 5.492], [3.538, 2.21, 0.761], [9.955, 10.531, 5.156], [8.292, 7.935, 2.802]]}}, "run_times": ["melt and quench on the learned potential PET-MAD-S 1.6 (with VASP's single points, to correct its pressure), 6 runs (98 to 101 atoms): 3,954 to 9,248 s each on 4 vCPUs (AMD EPYC, Intel Xeon).", "r²SCAN+rVV10 relaxation in VASP, 6 runs (98 to 101 atoms): 296 to 1,331 s each on 16 vCPUs (AMD EPYC, Intel Xeon).", "r²SCAN response to a field in VASP, 4 runs (98 to 101 atoms): 1,624 to 3,110 s each on 16 vCPUs (AMD EPYC, Intel Xeon).", "r²SCAN+rVV10 force constants in VASP, 4 runs (98 to 101 atoms): 460 to 658 s each on 16 vCPUs (AMD EPYC, Intel Xeon).", "r²SCAN+rVV10 elastic constants in VASP, 6 runs (98 to 101 atoms): 687 to 1,087 s each on 16 vCPUs (AMD EPYC, Intel Xeon).", "HSE06 levels in VASP, 4 runs (98 to 101 atoms): 238 to 320 s each on 16 vCPUs (AMD EPYC, Intel Xeon).", "r²SCAN optical spectrum in VASP, 4 runs (98 to 101 atoms): 743 to 916 s each on 16 vCPUs (AMD EPYC, Intel Xeon)."]}